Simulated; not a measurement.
{"formula": "RbCeNbO5", "space_group": "C2/c", "property": "band gap", "method": {"name": "HSE06, without phonons or spin–orbit coupling, but for the values that name the coupling", "program": "dft", "known_error": "In our three tests on gaps that end in an empty f level, HSE06 without spin–orbit coupling lay 0 to 1.1 eV above the measured optical gap."}, "notes": ["The change that spin–orbit coupling makes to the gap is from HSE06 made self-consistent with it.", "Coordinates of k are in the reciprocal axes of the conventional cell."], "structure": {"cell": {"a": 7.721, "b": 10.362, "c": 8.085, "beta": 114.25}, "sites": [["Rb", "4e", 0, 0.3302, 0.25], ["Ce", "4a", 0, 0, 0], ["Nb", "4e", 0, 0.6886, 0.25], ["O", "4e", 0, 0.0593, 0.25], ["O", "8f", 0.0902, 0.2078, 0.6147], ["O", "8f", 0.1895, 0.4188, 0.9023]], "relaxed_in": "r²SCAN", "starting_structure": "a calculated one from the Alexandria database"}, "values": {"band_gap_eV": 3.94, "gap_type": "indirect, but nearly direct", "valence_top_at": "zone-boundary point k = (0, 1, 0)", "conduction_bottom_at": "Γ", "least_direct_gap_eV": 3.97, "least_direct_gap_at": "zone-boundary point k = (0, 1, 0)", "band_gap_with_spin_orbit_eV": 3.83, "least_direct_gap_with_spin_orbit_eV": 3.85}, "ground_state": {"method": "r²SCAN", "program": "dft", "energy_above_hull_meV_per_atom": 91, "band_gap_eV": 2.29, "magnetic_order": "none"}, "run_times": {"this_property": ["HSE06 single point with band energies, 2 runs (16 atoms): 88 s (18 k-points, bands at 5 k-points) and 3.0 min (45 k-points, bands at 6 k-points) on 16 vCPUs (Intel Xeon).", "r²SCAN+SOC single point with band energies (16 atoms, 3×3×3 k-mesh, with a search for the band edges over many further k-points): 18 s on 16 vCPUs (Intel Xeon).", "HSE06+SOC single point with band energies (16 atoms, 18 k-points, bands at 1 k-point): 5.8 min on 16 vCPUs (Intel Xeon).", "Together these used 2.8 vCPU-hours."]}}